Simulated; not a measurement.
{"formula": "RbLuMnTe3", "space_group": "Cmcm", "property": "magnetocrystalline anisotropy and orbital moments", "method": {"name": "r²SCAN with spin–orbit coupling, in the projected form, by second variation", "program": "dft", "known_error": "On insulators with first-row d³ or high-spin d⁵ ions in our tests, it missed the measured anisotropy by up to 0.35 meV per magnetic atom. On eight of those in the DFT code, second variation missed by up to 0.13 meV, which was half of that crystal's measured value, and gave the wrong sign for one with a tiny anisotropy. r²SCAN has no unique form for spins that can tilt. On 60 random magnets with small cells, in the DFT code but with older PAW data and coarser k-meshes, the spin–orbit part in its multicollinear form, which we trust less, differed from the projected form's by a median of 21%, and had the other sign for 6. In the projected form, second variation came within 10% of self-consistent runs for 56 of the 58 of those that had both."}, "notes": ["In the calculated order, spins are opposed in all of the Mn–Mn pairs at 4.35 Å and in none at 5.88 Å. The real crystal's pattern can be another.", "The anisotropy is for 0 K, and includes the dipolar energy. We haven't tested the orbital moments against measurements.", "The remaining notes are on the crystal's structure and ground state.", "Without a U, the gap in r²SCAN+rVV10 of a compound with moments on an open d shell can be several times too narrow.", "With spin–orbit coupling a gap in r²SCAN+rVV10 is usually too narrow, so it needn't be nearer the real one than the gap without.", "r²SCAN+rVV10 can choose the wrong magnetic order, or give one to a crystal that really has none."], "caution": "The crystal's structure or ground state is in some doubt; see the notes after the results.", "structure": {"cell": {"a": 4.354, "b": 15.993, "c": 11.491}, "sites": [["Rb", "4c", 0, 0.2527, 0.25], ["Lu", "4a", 0, 0, 0], ["Mn", "4c", 0, 0.5387, 0.25], ["Te", "4c", 0, 0.9355, 0.25], ["Te", "8f", 0, 0.3727, 0.5521]], "relaxed_in": "r²SCAN+rVV10", "starting_structure": "a calculated one, made by putting other elements into a structure from the Materials Project or the Crystallography Open Database and relaxing it with the learned potential PET-OMat"}, "values": {"anisotropy_constant_MJ_per_m3": 0.17, "anisotropy_energy_meV_per_magnetic_atom": 0.21, "easy_axis": "b", "hard_axis": "c", "direction_is_clear_of_the_known_error": false, "orbital_moments_μB": {"spins along b": {"Mn": 0.042}, "spins along a": {"Mn": 0.041}}}, "ground_state": {"method": "r²SCAN+rVV10", "program": "dft", "energy_above_hull_meV_per_atom": 0, "magnetic_order": "antiferromagnetic"}, "notes_on_the_results": {"notes": ["Spin–orbit coupling is added to the collinear state by second variation. In r²SCAN the spin moments within atomic spheres are Mn ±4.24 μB. Without spin–orbit coupling, and on a rough k-mesh, the gap is about 1.8 eV.", "The easiest direction comes out as b. Spins along a cost 0.211 meV per magnetic atom more, and along c, the hardest, 0.802. The barrier between the first two is K = 0.169 MJ/m³, to within about 0.001 from the k-points and their smearing. In our tests on insulators semilocal functionals have missed by as much as this K, so which direction is easiest is in some doubt. The order has less symmetry than the crystal, and this is for the domain whose spins are reversed by the shortest step along [1 −1 0] and kept by that along [110].", "In meV per magnetic atom, the energy along a less that along b is made of +0.171 from spin–orbit coupling in second variation and +0.040 from the dipolar fields between the atoms (without a sample's shape). Half the change in each element's spin–orbit energy is Rb −0.001, Lu +0.029, Mn +0.057, Te +0.075. That splits what two elements cause together equally between them, and would add up to the first part if second order were exact.", "Orbital moments are means over a site's atoms, projected on orthogonalised (Löwdin) atomic orbitals, in second variation, and positive where parallel to the atom's spin.", "The dipolar part is summed over the spin density of the run without spin–orbit coupling. It leaves out each atom's field on itself, taking an atom to be all the points that lie nearest to it.", "In its projected form, r²SCAN sees the spin density only along the direction that is being tested, so a tilt of the spins away from that direction has no exchange field.", "The finest k-mesh has 96 points, with a smearing of 0.05 eV. The directions are compared by their free energies at that smearing. The PAW data and the cutoff, of 528 eV, are the defaults of the DFT code.", "The remaining notes are on the crystal's structure and ground state.", "The ground state's band edges weren't searched for again with spin–orbit coupling, so its gap with that may be too wide."]}, "run_times": {"this_property": ["r²SCAN single point (24 atoms, 12 k-points, spin-polarised): 15 s on 16 vCPUs (Intel Xeon).", "NumPy and SciPy, dipolar sum over the spin density: 10 s on 16 vCPUs (Intel Xeon).", "r²SCAN single point with force-theorem magnetic anisotropy, continued from the converged state, 2 runs (24 atoms, 12 k-points, spin-polarised): 2.0 min and 2.4 min (96-point k-mesh for the non-self-consistent bands) on 16 vCPUs (Intel Xeon).", "Together these used 77 vCPU-minutes."]}}